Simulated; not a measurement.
{"formula": "HgInAlTe2Se2", "space_group": "P1", "property": "effective masses", "method": {"name": "r²SCAN+rVV10 without spin–orbit coupling or phonons, as the bare bands' conductivity masses, averaged over each edge's carriers at 300 K", "program": "The DFT code and BoltzTraP2 26.3.1", "known_error": "In our tests against HSE06 with spin–orbit coupling, r²SCAN's mean masses were 8% off for the electrons of 12 semiconductors and 13% off for the holes of nine, which were mostly too light."}, "notes": ["A carrier's mass is the harmonic mean over directions.", "The distance to the next band is the least at one k-point, among the states within 0.1 eV of the edge.", "Spin–orbit coupling on its heavy atoms can change the masses markedly.", "The remaining notes are on the crystal's structure and ground state.", "The gap in r²SCAN+rVV10 is typically 20 to 30% too narrow, by our tests.", "With spin–orbit coupling a gap in r²SCAN+rVV10 is usually too narrow, so it needn't be nearer the real one than the gap without."], "structure": {"cell": {"a": 5.911, "b": 6.021, "c": 7.205, "alpha": 113.62, "beta": 113.62, "gamma": 90.2}, "sites": [["Hg", "1a", 0, 0, 0], ["In", "1a", 0.2659, 0.7479, 0.4959], ["Al", "1a", 0.4945, 0.5206, 0.9917], ["Te", "1a", 0.0979, 0.1599, 0.7194], ["Te", "1a", 0.834, 0.3778, 0.2676], ["Se", "1a", 0.4127, 0.8757, 0.248], ["Se", "1a", 0.6249, 0.5919, 0.742]], "relaxed_in": "r²SCAN+rVV10", "starting_structure": "a calculated one from the Open Quantum Materials Database"}, "values": {"electron_mass_mₑ": 0.16, "electron_masses_by_direction_mₑ": {"at 9° from [1−11]": 0.13, "at 21° from a": 0.15, "at 24° from [111]": 0.22}, "electron_density_of_states_mass_mₑ": 0.15, "effective_density_of_conduction_states_at_300_K_per_cm3": 1.5e+18, "conduction_bottom_at": "Γ", "distance_to_the_next_conduction_band_eV": 0.68, "hole_mass_mₑ": 0.41, "hole_masses_by_direction_mₑ": {"at 13° from [1−11]": 0.16, "at 19° from [10−1]": 1.3, "at 18° from the normal to the ac plane": 3.3}, "hole_density_of_states_mass_mₑ": 0.84, "effective_density_of_valence_states_at_300_K_per_cm3": 1.9e+19, "valence_top_at": "Γ", "distance_to_the_next_valence_band_eV": 0.17}, "ground_state": {"method": "r²SCAN+rVV10", "program": "dft", "energy_above_hull_meV_per_atom": 48, "magnetic_order": "none"}, "run_times": {"this_property": ["r²SCAN+rVV10 single point with band energies, 5 runs (7 atoms, 48 k-points): from 9 s (bands at 148 k-points) to 18 s (bands at 320 k-points) on 16 vCPUs (Intel Xeon), summing to 75 s.", "BoltzTraP2, band interpolation and Boltzmann transport (7 atoms, 4 bands, 682 irreducible k-points): 14 s on 4 vCPUs (AMD EPYC).", "Together these used 21 vCPU-minutes."]}}